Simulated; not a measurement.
{"formula": "CaGa4O7", "space_group": "Pmn2_1", "property": "second-order optical susceptibility", "method": {"name": "r²SCAN perturbation theory to third order, for the electrons at low frequency with the ions held", "program": "The DFT code, with our own scripts for the figures over directions", "known_error": "In our tests on 17 crystals with gaps over 1.5 eV in r²SCAN, a main entry was typically 15% from the one measured with infrared light and at worst 3 times it, in NaNO₂, and small entries were far rougher."}, "notes": ["The response has local fields but no excitons, and keeps r²SCAN's own gap, which is about 3.4 eV on its k-mesh, though a mesh can miss the band edges.", "d is half of χ⁽²⁾, in Voigt's notation with x, y and z along a, b and c. Symmetry, and Kleinman's at low frequency, gives the entries that aren't listed, and all change sign in the inverted crystal.", "A powder's d is Kurtz and Perry's root mean square over orientations, which ignores phase matching. The largest d is a size, without its sign.", "Miller's ratio is the powder's d over the cube of the mean linear susceptibility.", "The remaining notes are on the crystal's structure and ground state.", "The gap in r²SCAN is typically 20 to 30% too narrow, by our tests."], "caution": "The crystal's structure or ground state is in some doubt; see the notes after the results.", "structure": {"cell": {"a": 13.138, "b": 5.233, "c": 4.945}, "sites": [["Ca", "2a", 0, 0.057, 0], ["Ga", "4b", 0.1176, 0.6608, 0.462], ["Ga", "4b", 0.2483, 0.1752, 0.4467], ["O", "2a", 0, 0.802, 0.3426], ["O", "4b", 0.124, 0.7597, 0.8193], ["O", "4b", 0.129, 0.3279, 0.3617], ["O", "4b", 0.23, 0.8387, 0.3195]], "relaxed_in": "r²SCAN", "starting_structure": "a calculated one from the Alexandria database"}, "values": {"powder_d_pm_per_V": 0.86, "largest_d_with_pump_and_harmonic_polarised_alike_pm_per_V": 1.43, "light_polarised_for_that_d": "at θ = 58° from z and φ = 0° from x", "d_pm_per_V": {"d31": -1.35, "d33": 0.71, "d32": 0.2}, "refractive_indices_for_light_polarised": {"along a": 1.759, "along b": 1.751, "along c": 1.767}, "miller_ratio_pm_per_V": 0.093}, "ground_state": {"method": "r²SCAN", "program": "dft", "energy_above_hull_meV_per_atom": 109, "magnetic_order": "none"}, "notes_on_the_results": {"notes": ["The remaining notes are on the crystal's structure and ground state.", "The crystal lies 109 meV per atom above another structure of this formula, a measured one (COD 2002230) in space group C2/c."]}, "run_times": {"this_property": ["r²SCAN DFPT Raman tensors and χ⁽²⁾ with their ground state (24 atoms, 24 k-points, 50-point k-mesh for the density and further k-points of its own for the field's response): 96 s on 16 vCPUs (AMD EPYC)."]}}